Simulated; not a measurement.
{"formula": "BaPr2Sc2O7", "space_group": "P4_2/mnm", "property": "point defect", "of": {"defect": "Tb on Pr's site"}, "method": {"name": "r²SCAN supercell at one k-point, searched from several starting structures in PBEsol, corrected for its size, and set against HSE06's band edges, with the 4f electrons of Tb held in the core, as many as Tb³⁺ has", "program": "VASP 6.6.1, with our DFT code for the band edges and the permittivity, and pydefect 0.10.1 for the correction", "known_error": "This sort of defect wasn't checked systematically, but donors' levels deeper than 0.1 eV were 0.4 eV from measured ones on average, and anion vacancies' 0.6 eV; any level at which the 4f shell of Tb gains or loses an electron is missing, and so is any charge that needs one; formation energies were 0.5 eV off for Schottky and Frenkel pairs, nearly all in halides, and a like calculation of neutral oxygen vacancies was 0.8 eV off."}, "notes": ["Aligned by the mean electrostatic potential, HSE06's valence-band top lies 0.71 eV below r²SCAN's, and its conduction-band bottom 0.33 eV above r²SCAN's, whose gap is 4.13 eV with the supercell's settings. The 4f electrons of Pr are held in the core, so any band edge, level or trapping that they would bring is left out. Unless it is said below, a deep level stays put while those edges move, so its depth changes by that edge's shift.", "O₂ is taken as no richer than at 1000 K and 1 bar, and all else is at 0 K.", "An electron that might trap itself beside it wasn't sought. This Tb has no valence electron left to give once the defect's charge is 0, so at +2 the further holes are on the host's atoms. Only the nearest neighbours are listed, so longer bonds may be left out. HSE06 often makes so wide a gap too narrow, by a few tenths of an eV or, in the widest, by over 2 eV, so levels may lie further from one edge or both than is given, and one just inside the true gap may be missed. The edges' error also passes into the formation energies of charged states, and of those with a shallow or localised carrier.", "The remaining notes are on the crystal's structure and ground state.", "Pr is calculated as trivalent, with its 4f electrons held in the core, so their moment and levels are left out. Its PAW file is pslibrary's, regenerated with an added f projector that was set by agreement with VASP.", "Pr's filled 4f level can really lie above the anions' bands, and narrow the gap greatly.", "The gap in r²SCAN is usually too narrow, unless a real 4f level lies inside it."], "caution": "Some of these results are doubtful; see the notes after them.", "structure": {"cell": {"a": 5.812, "c": 20.51}, "sites": [["Ba", "4f", 0.2408, 0.2408, 0], ["Pr", "8j", 0.2278, 0.2278, 0.1836], ["Sc", "8j", 0.2436, 0.2436, 0.3996], ["O", "4e", 0, 0, 0.0939], ["O", "4e", 0, 0, 0.3736], ["O", "4g", 0.283, 0.717, 0], ["O", "8h", 0, 0.5, 0.1116], ["O", "8j", 0.3087, 0.3087, 0.2918]], "relaxed_in": "r²SCAN", "starting_structure": "a calculated one from the Materials Project"}, "values": {"host_band_gap_eV": 5.18, "stable_charges": [0], "further_charges_may_be_stable": true, "transition_levels": [], "formation_energy_with_fermi_level_at_valence_band_top_eV": {"0": 0.12}, "formation_energy_with_fermi_level_in_mid_gap_eV": 0.12, "growth_for_these_energies": {"favours_the_defect": "most", "chemical_potentials_from_elements_at_0_K_eV": {"Tb": -0.84, "Pr": -0.34}, "in_equilibrium_with": ["solid Ba₃Sc₄O₉ (structure by analogy)", "solid Tb₃ScO₆ (structure by analogy)"]}}, "ground_state": {"method": "r²SCAN", "program": "our DFT code", "energy_above_hull_meV_per_atom": 0, "magnetic_order_without_4f_moments": "none"}, "notes_on_the_results": {"notes": ["Charges from +2 to −2 were calculated, in a supercell of 192 atoms whose images lie 11.6 Å apart. There, at one mean-value k-point, away from Γ, VASP relaxed 17 defect structures with PBEsol, and then, with r²SCAN, the best at each charge that the defect held. A relaxation stops, often at its first step in the second functional, once it is predicted to gain under 4 meV more in the first or 8 meV in the second, and that gain is counted. One that runs out of steps may have up to 50 meV left. The size correction (after Kumagai and Oba) uses a static permittivity of 21.", "The charges' crossing (+2/0) lies 0.28 eV above the valence-band top.", "At a charge of 0, it has 7 O at 2.23 to 2.54 Å, where Pr had 7 O at 2.32 to 2.62 Å. At a charge of +2, it has 7 O at 2.31 to 2.44 Å, where Pr had 7 O at 2.32 to 2.62 Å, and lies 0.3 Å off the site, and one O atom has moved 1.1 Å towards the defect's site, and two O have formed a bond of 1.50 Å. At a charge of +1 the defect has the localised hole. 75% of its orbital is on one O. The O's bond to Tb, of 2.23 Å, lengthens by 0.10 Å, its bond to Sc, of 2.38 Å, lengthens by 0.23 Å, and its 2 bonds to Pr, of 2.51 Å, lengthen by 0.08 Å.", "The competing phases have Pr and Tb only as trivalent, so a real phase with another valence could raise the defect's least cost.", "The following capture's numbers are only for information, and aren't settled, since the energy of one of its two charges isn't. At a charge of +1 the defect can capture an electron from the conduction-band bottom, which frees 4.62 eV. The atoms then move, by 3.5 amu^½ Å in mass-weighted distance, and give 1.00 eV to phonons, so the emission peaks at 3.62 eV. Of that relaxation, 0.21 eV is the correction for the cell's size, mostly for the ions' polarisation beyond it. The motion and its forces are only those within the cell. By the forces that set off that motion, the phonons' mean energy is 48 meV, and so the Huang–Rhys factor is 21. That makes the band 0.51 eV wide at half its height in the cold, and 0.60 eV at 300 K. The two states' parabolas cross 3.3 eV up, which is the classical barrier to capture without light. Any error in HSE06's gap passes into these energies.", "The 4f electrons of Tb are held in the core, so any band edge, level or trapping that they would bring is left out. A real Pr ion may take a hole itself, and turn tetravalent, so a state or level that has holes on other atoms may not be real.", "A hole traps itself beside it by 0.56 eV, and in the perfect crystal by 0.47 eV, so the defect hardly binds it, and the energy and levels at a charge of +1 aren't counted. Whether a charge more positive than 0 is stable isn't known, since that turns on an energy that this method can't give.", "These numbers aren't settled, and are only for information. With the Fermi level at the valence-band top, the formation energy came out at −0.44 eV at a charge of +2 and −0.44 eV at +1. A localised carrier's energy is from an orbital of the distorted cell without it, and moves with its band edge from r²SCAN to HSE06. Counted from the valence-band top, the runs put the level (+2/+1) at 0.00 eV and the level (+1/0) at 0.56 eV."]}, "run_times": {"this_property": ["Our DFT code, r²SCAN single point (48 atoms, 16 k-points): 26 s on 4 vCPUs (AMD EPYC).", "Our DFT code, HSE06 single point with band energies (48 atoms, 16 k-points, bands at 1 k-point): 3.0 min on 32 vCPUs (Intel Xeon).", "Our DFT code, r²SCAN single point with band energies (48 atoms, 36 k-points, bands at 4 k-points): 16 s on 16 vCPUs (AMD EPYC).", "Our DFT code, r²SCAN DFPT Γ-point phonons, permittivity and Born charges with their ground state (48 atoms, 16 k-points, 16-point k-mesh for the field's response in a reduced basis): 40 min on 16 vCPUs (AMD EPYC).", "pydefect, finite-size charge corrections, 23 runs: 2 to 10 s each on 4 vCPUs, summing to 1.7 min.", "Its runs, timed or not, include those on the perfect crystal, and any on an element, but not those behind its hull of competing phases."]}}